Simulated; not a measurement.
{"formula": "SrIrSn2", "space_group": "Cmcm", "property": "Bader charges", "method": {"name": "r²SCAN, with Bader's analysis of the density", "program": "our DFT code", "known_error": "In our tests on over 100 crystals, our DFT code's and VASP's mean charges of an element differed by 0.01 e in the median, and by about 0.3 e at most, in perchlorates, where our DFT code's match a calculation with all the electrons."}, "notes": ["A Bader charge is not an oxidation state: in a salt it's usually smaller, and in an alloy it also counts how the atoms share the space.", "Our own script averages the atoms' charges, and gives any maximum of the density on a bond between two like atoms of a non-metal or metalloid to those atoms.", "Electrons between the atoms, as in an electride, count as an atom's unless the density has a maximum there.", "The values leave out spin–orbit coupling."], "values": {"mean_charges_e": {"Sr": 1.37, "Ir": -1.51, "Sn": 0.07}, "mean_basin_volumes_Å3": {"Sr": 19.2, "Ir": 26.5, "Sn": 25.8}}, "structure": {"cell": {"a": 4.369, "b": 11.645, "c": 7.658}, "sites": [["Sr", "4c", 0, 0.0599, 0.25], ["Ir", "4c", 0, 0.7849, 0.25], ["Sn", "8f", 0, 0.344, 0.0501]], "relaxed_in": "r²SCAN", "starting_structure": "a calculated one from the Alexandria database"}, "ground_state": {"method": "r²SCAN", "program": "our DFT code", "energy_above_hull_meV_per_atom": 0, "magnetic_order": "none"}, "run_times": {"this_property": ["Our DFT code, r²SCAN single point with Bader charges (8 atoms, 540 k-points): 36 s on 4 vCPUs (AMD EPYC)."]}}